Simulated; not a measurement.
{"formula": "CuMnO2", "space_group": "C2/m", "property": "relaxed structure and ground state", "method": {"name": "BLYP", "program": "dft", "in_general": "The crystal is relaxed with density functional theory in a plane-wave PAW code, using BLYP, a GGA functional, with spin. DFT starts from a learned potential's guess (PET-MAD or PET-OMat) where that lies near the starting structure, and from the starting structure too where the guess goes far. A few collinear magnetic orders are tried wherever a moment survives, and the relaxation keeps the starting symmetry unless such an order lowers it. All this is at 0 K, for perfectly ordered crystals, without zero-point energy, spin–orbit coupling, a Hubbard U or long-range dispersion forces."}, "structure": {"cell": {"a": 5.914, "b": 2.912, "c": 5.965, "beta": 104.2}, "sites": [["Cu", "2a", 0, 0, 0], ["Mn", "2d", 0, 0.5, 0.5], ["O", "4i", 0.0847, 0, 0.3209]], "relaxed_in": "BLYP", "starting_structure": "a calculated one from the Materials Project", "before_relaxation": {"space_group": "C2/m", "cell": {"a": 5.575, "b": 2.893, "c": 5.875, "beta": 103.97}, "sites": [["Cu", "2a", 0, 0, 0], ["Mn", "2d", 0, 0.5, 0.5], ["O", "4i", 0.095, 0, 0.32]]}}, "values": {"volume_Å3_per_atom": 12.45, "density_g_per_cm3": 5.02, "formation_energy_eV_per_atom": -1.37, "band_gap_eV": 0.85, "least_direct_gap_eV": 1.12, "magnetic_order": "antiferromagnetic", "net_spin_moment_μB_per_formula_unit": 0.0, "largest_atomic_spin_moment_μB": 3.12}, "notes_on_the_results": {"notes": ["Relaxed CuMnO₂: space group C2/m, 4 atoms in the primitive cell, 12.45 Å³ per atom, 5.02 g/cm³", "Neighbours: Cu has 2 O at 1.86 Å (180° apart) and 2 Cu at 2.91 Å. Mn has 6 O (4 at 1.94 and 2 at 2.43 Å) [MnO₆ octahedron, uneven bonds, angles 83 to 97°]. O has 1 Cu at 1.86 Å and 3 Mn (2 at 1.94 and 1 at 2.43 Å). The shortest Mn–Mn distance is 2.91 Å and Cu–Mn 3.32 Å.", "The strongest bonds, judged by their lengths, form a three-dimensional network, which would be layers without the Mn–O bonds of 2.43 Å or more.", "Formation energy: −1.370 eV per atom, from fcc Cu (space group Fm-3m), α-Mn (space group I-43m, taken as ferrimagnetic, unlike the real metal) and O₂ molecules.", "Magnetism: antiferromagnetic, with no net moment. Spins are opposed in all of the Mn–Mn pairs at 2.91 Å and in half at 3.30 Å. The spins form alternating (110) layers, 2.6 Å apart. The moments within atomic spheres, whose radii are about 0.4 of each atom's shortest bond and so grow with it, are Mn ±3.12, O ±0.04 μB.", "This is the lowest state found from ten collinear starts. On the structure relaxed from parallel spins, rougher runs with fewer k-points give the states these energies in meV per Mn, by the share of Mn–Mn pairs that are opposed: this order (all at 2.93 Å, half at 3.30 Å, none at 5.87 Å, all at 5.91 Å and none at 5.95 Å), −81; all at 2.93 Å, half at 3.30 Å, none at 5.87 Å, all at 5.91 Å and all at 5.95 Å, −80; all at 2.93 Å, half at 3.30 Å, none at 5.87 Å, none at 5.91 Å and none at 5.95 Å, −80; half at 2.93 Å, 3/4 at 3.30 Å, all at 5.87 Å, half at 5.91 Å and none at 5.95 Å, −59; parallel, 0. With each relaxed and with the full k-points, this state lies 85 meV per Mn below parallel spins. The list leaves out further states, from −43 up.", "This order strains the crystal by up to 0.2%, which is averaged out in the structure above.", "Band gap (BLYP): 0.85 eV, indirect. The least direct gap is 1.12 eV. That is in the zone of the magnetic cell, which is twice as large as the crystal's primitive cell and folds its bands."]}, "run_times": {"this_calculation": ["BLYP single point, 17 runs (spin-polarised): from 5 s (4 atoms, 288 k-points, light settings) to 14 s (16 atoms, 72 k-points, light settings) on 4 vCPUs (AMD EPYC), summing to 2.3 min.", "BLYP single point, 2 runs (spin-polarised): 8 s (8 atoms, 400 k-points) and 14 s (16 atoms, 96 k-points, light settings) on 16 vCPUs.", "BLYP relaxation, 2 runs (spin-polarised): 7 s (4 atoms, 768 k-points, 7 steps) and 8 s (8 atoms, 192 k-points, 5 steps) on 16 vCPUs (AMD EPYC).", "BLYP single point with band energies, 3 runs (8 atoms, 400 k-points, spin-polarised): from 9 s (bands at 52 k-points) to 18 s (bands at 645 k-points) on 16 vCPUs, summing to 37 s.", "Together these used 29 vCPU-minutes."]}}